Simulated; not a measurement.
{"material": "amorphous Ti₆₉Ir₂₅Zr₆", "family": "amorphous metals", "design": {"base": "Ti", "second": "Ir", "second_percent": 25, "third": "Zr", "third_percent": 6, "fourth": null, "fourth_percent": 0}, "nominal_atomic_percent": {"Ir": 25.0, "Ti": 69.0, "Zr": 6.0}, "method": "One cell of this glass, which learned potentials quenched from the melt and DFT then relaxed. One cell's values scatter about the glass's. So fast a quench leaves more disorder than a real glass has, and the composition may really crystallise or unmix. VASP then calculated the cells in r²SCAN at one k-point, without spin. A cell counts as relaxed if no force is over 0.15 eV/Å. For the moduli, our DFT code relaxed the atoms of this cell further, to a tolerance of 0.01 eV/Å, in r²SCAN at one k-point, at VASP's volume and with spin treated as in VASP. No atom moved by more than 0.08 Å. Our DFT code then relaxed the atoms again under each of six strains, at ±1%. A cell gives no moduli if an atom then moves by over 0.15 Å. One k-point is coarse for a metal, so a finer mesh could move the moduli either way. The moduli are Voigt's averages, an upper bound. Neighbours are counted within the mean of their solid-angle shells, and their means are over the atoms. The mean bond length averages each kind of bond's median. The formation energy is from the elements' crystals and molecules, whose runs had their own cutoff and k-meshes, with no correction.", "check_against_measurements": {"summary": "Against measurements on amorphous metals, this method's mean error, and its root-mean-square error in a change, were: density 3% high and 9% (31 cases); Young's modulus 9% low and 17% (58 cases, and 2 with no value). Over amorphous materials of all sorts, they were 1% high and 2% for 50 bond lengths, and 1% high and 13% for 53 coordination numbers. No formation energy or thermal conductivity was compared. Magnetisations were compared almost only for alloys rich in Fe, Co and Ni. The spins start parallel, so a dilute alloy can keep a moment here and really be no ferromagnet, as Co₄₅Y₅₅ did, with 0.12 T. Moduli for which DFT relaxed the atoms under strain, as here, weren't compared with measurements. In those that were, a learned potential proposed how the atoms shift, which relaxes them less fully, and so gives stiffer values. So this record's method is probably further below measured moduli, on average, than that comparison shows.", "properties": {"density": {"bar": "missed, with an error in a change of 9%, against a bar of 5.5% and 80% for predicting no change", "least_change_taken_as_resolved": "10%"}, "Young's modulus": {"bar": "unchecked", "least_change_taken_as_resolved": "22%"}}}, "atoms_in_the_cell": {"Ir": 24, "Ti": 67, "Zr": 6}, "density_g_per_cm3": 8.578, "youngs_modulus_gpa": 98.15, "mean_coordination": 12.598, "mean_bond_length_angstrom": 2.89, "formation_energy_ev_per_atom": -0.461, "bulk_modulus_gpa": 145.618, "shear_modulus_gpa": 35.365, "failures": [], "structure_from_the_learned_potential": {"cubic_cell_side_angstrom": 11.737, "positions_angstrom": {"Ir": [[11.656, 9.233, 4.969], [8.068, 6.958, 0.279], [1.608, 1.409, 6.322], [5.656, 6.199, 10.987], [5.95, 2.339, 5.295], [9.626, 7.333, 4.864], [9.18, 4.576, 8.725], [0.002, 1.437, 10.183], [4.941, 3.682, 0.11], [9.677, 2.633, 4.989], [5.581, 9.734, 8.324], [10.887, 9.723, 7.828], [2.542, 0.297, 10.087], [4.069, 1.156, 0.499], [6.548, 0.958, 8.75], [1.395, 5.595, 10.229], [5.118, 11.608, 4.525], [2.371, 4.753, 6.215], [4.668, 6.254, 6.09], [1.246, 1.32, 3.594], [4.093, 9.429, 3.183], [0.999, 8.061, 11.695], [7.997, 9.459, 1.166], [9.121, 0.362, 7.019]], "Ti": [[0.104, 5.175, 8.089], [6.828, 5.231, 7.045], [9.866, 7.41, 7.651], [1.584, 9.17, 6.848], [10.416, 5.085, 3.755], [3.155, 9.545, 9.068], [4.447, 9.112, 6.07], [10.506, 0.887, 2.885], [10.048, 11.495, 9.396], [0.798, 5.648, 0.968], [0.311, 6.556, 5.843], [3.245, 10.067, 0.403], [9.928, 1.993, 0.429], [4.523, 4.479, 4.052], [8.077, 7.251, 2.892], [8.145, 0.384, 1.798], [4.307, 2.161, 9.693], [5.229, 7.153, 8.521], [8.269, 4.28, 11.335], [5.711, 2.115, 2.738], [2.999, 3.023, 2.141], [2.631, 6.83, 7.672], [2.515, 7.731, 4.749], [9.776, 5.199, 1.296], [11.102, 3.842, 10.623], [2.63, 7.689, 2.016], [0.051, 7.371, 3.144], [9.161, 9.805, 5.788], [10.419, 6.328, 10.5], [5.541, 7.963, 1.356], [2.168, 3.224, 11.258], [6.296, 8.854, 10.785], [6.747, 9.693, 3.805], [6.632, 1.865, 0.009], [4.567, 3.504, 7.097], [7.77, 11.187, 10.829], [8.692, 2.063, 9.732], [8.083, 0.608, 4.479], [3.342, 7.385, 10.87], [6.688, 11.199, 6.451], [10.407, 8.132, 1.031], [8.531, 2.983, 2.611], [5.058, 11.341, 10.347], [5.281, 7.074, 3.761], [7.319, 4.708, 4.479], [0.338, 3.42, 5.273], [0.564, 7.921, 9.064], [0.978, 11.622, 8.107], [9.51, 8.909, 10.39], [7.802, 2.598, 6.925], [9.572, 4.956, 6.294], [7.794, 6.752, 9.377], [1.931, 2.864, 8.411], [11.239, 0.037, 5.454], [0.034, 3.262, 2.244], [3.728, 5.506, 1.221], [3.415, 0.158, 2.65], [5.826, 10.955, 1.322], [3.418, 2.143, 4.739], [9.655, 9.89, 3.128], [0.649, 10.297, 10.625], [10.318, 10.99, 0.556], [3.706, 4.852, 9.486], [6.495, 5.105, 1.793], [8.079, 9.645, 8.373], [2.426, 10.913, 5.017], [1.794, 5.224, 3.59]], "Zr": [[10.81, 2.37, 7.732], [3.975, 0.334, 7.355], [1.174, 0.83, 0.81], [6.454, 3.965, 9.391], [7.186, 7.783, 6.116], [0.861, 10.093, 2.517]]}}, "structure_relaxed_by_dft": {"cubic_cell_side_angstrom": 11.744, "positions_angstrom": {"Ir": [[11.71, 9.229, 4.952], [8.107, 6.945, 0.273], [1.626, 1.321, 6.329], [5.754, 6.155, 10.958], [5.935, 2.388, 5.253], [9.664, 7.345, 4.801], [9.186, 4.544, 8.778], [11.634, 1.352, 10.18], [5.018, 3.651, 0.091], [9.91, 2.556, 5.042], [5.383, 9.793, 8.185], [11.01, 9.668, 7.969], [2.467, 0.336, 10.123], [4.015, 1.172, 0.432], [6.6, 0.904, 8.792], [1.452, 5.541, 10.318], [5.183, 11.694, 4.352], [2.395, 4.835, 6.317], [4.697, 6.319, 6.147], [1.164, 1.357, 3.584], [4.04, 9.462, 3.073], [1.225, 8.007, 0.099], [7.998, 9.475, 1.198], [9.064, 0.387, 6.938]], "Ti": [[0.13, 5.183, 8.189], [6.852, 5.222, 6.992], [9.87, 7.412, 7.746], [1.618, 9.312, 6.787], [10.438, 5.046, 3.922], [2.926, 9.635, 9.143], [4.535, 9.152, 5.922], [10.449, 0.855, 2.856], [9.925, 11.468, 9.33], [0.758, 5.526, 1.005], [0.316, 6.642, 5.946], [3.122, 10.082, 0.418], [9.821, 2.018, 0.524], [4.576, 4.493, 4.179], [8.093, 7.243, 2.877], [7.984, 0.372, 1.932], [4.372, 2.113, 9.676], [5.352, 7.257, 8.403], [8.191, 4.188, 11.474], [5.718, 2.191, 2.662], [2.997, 3.172, 2.084], [2.66, 6.922, 7.683], [2.502, 7.76, 4.733], [9.723, 5.251, 1.417], [11.112, 3.767, 10.713], [2.707, 7.534, 2.11], [0.062, 7.307, 3.148], [9.339, 9.832, 5.984], [10.381, 6.296, 10.571], [5.574, 8.016, 1.367], [2.25, 3.207, 11.198], [6.458, 8.765, 10.794], [6.66, 9.681, 3.72], [6.585, 1.727, 11.646], [4.594, 3.437, 7.077], [7.685, 11.154, 10.784], [8.735, 2.127, 9.744], [8.075, 0.747, 4.543], [3.491, 7.503, 10.574], [6.656, 11.183, 6.377], [10.552, 8.148, 0.971], [8.558, 3.008, 2.758], [4.962, 11.163, 10.312], [5.357, 7.11, 3.826], [7.36, 4.779, 4.417], [0.467, 3.52, 5.508], [0.598, 7.862, 9.176], [0.951, 11.676, 8.204], [9.46, 8.938, 10.406], [7.803, 2.611, 6.872], [9.619, 4.925, 6.346], [7.827, 6.662, 9.4], [1.987, 2.852, 8.338], [11.329, 0.023, 5.42], [11.741, 3.279, 2.428], [3.62, 5.537, 0.708], [3.332, 0.265, 2.564], [5.727, 10.966, 1.266], [3.356, 2.206, 4.677], [9.627, 9.787, 3.166], [0.507, 10.214, 10.83], [10.161, 11.015, 0.537], [3.771, 4.927, 9.409], [6.423, 5.17, 1.811], [7.92, 9.585, 8.381], [2.576, 10.997, 4.891], [1.802, 5.149, 3.665]], "Zr": [[10.827, 2.341, 7.775], [3.972, 0.363, 7.342], [1.086, 0.903, 0.81], [6.475, 3.926, 9.359], [7.284, 7.836, 6.033], [0.896, 10.059, 2.511]]}}, "run_times": ["tight r²SCAN relaxation in our DFT code, 6 runs (97 to 103 atoms): 45 to 103 s each on 16 vCPUs (AMD EPYC).", "r²SCAN relaxations in our DFT code at a strain of each sign, 28 runs (97 to 103 atoms): 95 to 331 s each on 16 vCPUs (AMD EPYC, Intel Xeon)."]}